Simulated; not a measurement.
{"formula": "Ba5(BO3)3F", "space_group": "Pnma", "property": "the gap and the moments in a hybrid functional", "method": {"name": "a hybrid functional, starting from the crystal as relaxed in r²SCAN", "program": "dft", "settings": {"hybrid": "r2SCAN0"}, "run_in": "r²SCAN0", "as_run": ["The DFT code calculated the crystal as relaxed in r²SCAN, with no atom moved, in r²SCAN0, which has 25% exact exchange at every range, with the rest of exchange and correlation from r²SCAN."], "in_general": "Bands and any moments are made self-consistent in the hybrid from the ground state's magnetic order, with atoms held and without spin–orbit coupling. The less a crystal screens, the more exact exchange it needs. In our tests against 125 nonmagnetic solids' measured gaps, HSE06 was mostly nearer where PBE0 gave under 5 eV, which averaged 0.5 too wide. PBE0 was nearer above. Beyond 6.5 eV both fell short. The DFT code gives the levels and the moments, and our own scripts find the band edges among them."}, "notes": ["The DFT code calculated the crystal as relaxed in r²SCAN, with no atom moved, in r²SCAN0, which has 25% exact exchange at every range, with the rest of exchange and correlation from r²SCAN."], "values": {"band_gap_by_r²SCAN0_in_eV": 6.7}, "structure": {"cell": {"a": 7.634, "b": 14.835, "c": 10.304}, "sites": [["Ba", "4c", 0.2125, 0.25, 0.021], ["Ba", "8d", 0.0258, 0.6103, 0.2525], ["Ba", "8d", 0.2463, 0.1194, 0.3739], ["B", "4c", 0.2212, 0.25, 0.6145], ["B", "8d", 0.1986, 0.0403, 0.0602], ["O", "4c", 0.067, 0.25, 0.5452], ["O", "4c", 0.2194, 0.25, 0.7493], ["O", "4c", 0.3801, 0.25, 0.5507], ["O", "8d", 0.0919, 0.0892, 0.1429], ["O", "8d", 0.2211, 0.0374, 0.6048], ["O", "8d", 0.2252, 0.0681, 0.9332], ["F", "4c", 0.3958, 0.25, 0.2356]], "relaxed_in": "r²SCAN", "starting_structure": "a measured one from the Crystallography Open Database"}, "notes_on_the_results": {"notes": ["Band gap (r²SCAN0): 6.70 eV, direct, at Γ. r²SCAN's own gap is 4.63 eV, and direct."]}, "run_times": {"this_calculation": ["r²SCAN0 single point with band energies (72 atoms, 4 k-points, bands at 6 k-points): 2.8 min on 32 vCPUs (AMD EPYC)."]}}